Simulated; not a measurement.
{"formula": "Cs4Rb3AgCl8", "space_group": "C2/m", "property": "electric field gradients and quadrupole couplings", "method": {"name": "r²SCAN+rVV10", "program": "dft", "known_error": "In our tests on 74 crystals, 83 quadrupole couplings of various elements lay typically 10% from the measured ones, and within 25% four times in five, though small ones can be far off."}, "notes": ["The gradients are for atoms at rest. Vzz is the tensor's principal value of largest size. A coupling is the size of eQVzz/h, for the isotope's tabulated quadrupole moment Q (Stone, IAEA, INDC(NDS)-0833, 2021). A site's number counts its element's sites in the structure's order.", "The remaining notes are on the crystal's structure and ground state.", "r²SCAN+rVV10 puts Cu's and Ag's filled d levels too high, so such a compound's gap is typically 1 to 2 eV too narrow, and can close."], "caution": "Some of these results are doubtful; see the notes after them.", "structure": {"cell": {"a": 16.31, "b": 9.215, "c": 9.373, "beta": 125.67}, "sites": [["Cs", "2a", 0, 0, 0], ["Cs", "2b", 0, 0.5, 0], ["Cs", "4f", 0.25, 0.25, 0.5], ["Rb", "2c", 0, 0, 0.5], ["Rb", "4e", 0.25, 0.25, 0], ["Ag", "2d", 0, 0.5, 0.5], ["Cl", "4i", 0.259, 0, 0.2478], ["Cl", "4i", 0.244, 0, 0.756], ["Cl", "8j", 0.0052, 0.2762, 0.719]], "relaxed_in": "r²SCAN+rVV10", "starting_structure": "a calculated one from the Alexandria database"}, "values": {"sites": {"Cs1": {"Vzz_1e21_V_per_m2": -6.61, "asymmetry": 0.34, "isotope": "133Cs", "quadrupole_coupling_size_MHz": 0.549, "highest_NQR_line_MHz": 0.116}, "Cs2": {"Vzz_1e21_V_per_m2": -8.32, "asymmetry": 0.84, "isotope": "133Cs", "quadrupole_coupling_size_MHz": 0.69, "highest_NQR_line_MHz": 0.137}, "Cs3": {"Vzz_1e21_V_per_m2": -6.57, "asymmetry": 0.77, "isotope": "133Cs", "quadrupole_coupling_size_MHz": 0.545, "highest_NQR_line_MHz": 0.109}, "Rb1": {"Vzz_1e21_V_per_m2": 3.71, "asymmetry": 0.78, "isotope": "87Rb", "quadrupole_coupling_size_MHz": 12.0, "highest_NQR_line_MHz": 6.56}, "Rb2": {"Vzz_1e21_V_per_m2": 3.02, "asymmetry": 0.57, "isotope": "87Rb", "quadrupole_coupling_size_MHz": 9.76, "highest_NQR_line_MHz": 5.13}, "Ag": {"Vzz_1e21_V_per_m2": 4.84, "asymmetry": 0.11}, "Cl1": {"Vzz_1e21_V_per_m2": 2.56, "asymmetry": 0.01, "Vzz_axis": "along its bonds to Ag and Cs", "isotope": "35Cl", "quadrupole_coupling_size_MHz": 5.07, "highest_NQR_line_MHz": 2.53}, "Cl2": {"Vzz_1e21_V_per_m2": 0.27, "asymmetry": 0.47, "Vzz_axis": "along its bonds to Cs and Rb", "isotope": "35Cl", "quadrupole_coupling_size_MHz": 0.526, "highest_NQR_line_MHz": 0.273}, "Cl3": {"Vzz_1e21_V_per_m2": 4.96, "asymmetry": 0.07, "Vzz_axis": "towards a neighbouring Ag", "isotope": "35Cl", "quadrupole_coupling_size_MHz": 9.8, "highest_NQR_line_MHz": 4.9}}}, "ground_state": {"method": "r²SCAN+rVV10", "program": "dft", "energy_above_hull_meV_per_atom": 72, "magnetic_order": "none"}, "notes_on_the_results": {"notes": ["By Löwdin's projections, Cl1's p orbital along the axis of Vzz holds 1.86 electrons, and the two across it 1.88 each on average; Cl2's p orbital along the axis of Vzz holds 1.88 electrons, and the two across it 1.88 each on average; Cl3's p orbital along the axis of Vzz holds 1.84 electrons, and the two across it 1.89 each on average. These counts move charge from anions to cations, so they compare only between sites with like neighbours, and to about 0.03 electron. In our tests an imbalance of under 0.2 electron followed the gradient poorly.", "Where the asymmetry is near 1, Vzz's sign and axis say little."]}, "run_times": {"this_property": ["r²SCAN+rVV10 single point with electric field gradients (16 atoms, 72 k-points): 21 s on 16 vCPUs (Intel Xeon).", "r²SCAN+rVV10 single point (16 atoms, 72 k-points): 20 s on 16 vCPUs (Intel Xeon).", "Together these used 11 vCPU-minutes."]}}